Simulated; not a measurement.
{"formula": "K5Na3Mo4O16", "space_group": "P1", "property": "point defect", "of": {"defect": "Mo vacancy", "site_is_one_of": [["Mo", "1a", 0.0089, 1.0139, 0.7227], ["Mo", "1a", 0.0715, 0.0484, 0.2226], ["Mo", "1a", 0.3383, 0.6676, 0.9411], ["Mo", "1a", 0.4262, 0.7346, 0.4535]]}, "method": {"name": "r²SCAN supercell at one k-point, searched from several starting structures in PBEsol, corrected for its size, and set against HSE06's band edges", "program": "VASP 6.6.1, with our DFT code for the band edges and the permittivity, and pydefect 0.10.1 for the correction"}, "notes": ["Charges from +2 to −6 were calculated, in a supercell of 84 atoms whose images lie 10.2 Å apart. There, at one mean-value k-point, away from Γ, VASP relaxed 65 defect structures with PBEsol, and then, with r²SCAN, the best at each charge that the defect held. A relaxation stops, often at its first step in the second functional, once it is predicted to gain under 4 meV more in the first or 8 meV in the second, and that gain is counted. One that runs out of steps may have up to 50 meV left. The size correction (after Kumagai and Oba) uses a static permittivity of 6.0 to 8.2 by axis. Of the four sites that Mo has, only three were calculated.", "Only the nearest neighbours are listed, so longer bonds may be left out.", "The remaining notes are on the crystal's structure and ground state.", "In a wide-gap oxide of Ti, V, Nb, Ta, Mo or W, the gap in r²SCAN is typically 0 to 15% below the measured edge of absorption, by our tests."], "caution": "Some of these results are doubtful; see the notes after them.", "structure": {"cell": {"a": 5.924, "b": 5.942, "c": 15.027, "alpha": 90.99, "beta": 89.56, "gamma": 119.13}, "sites": [["K", "1a", 0, 0, 0], ["K", "1a", 0.092, 0.0808, 0.4989], ["K", "1a", 0.4081, 0.7124, 0.1714], ["K", "1a", 0.6388, 0.3052, 0.8316], ["K", "1a", 0.7844, 0.4251, 0.3357], ["Na", "1a", 0.3369, 0.6683, 0.6787], ["Na", "1a", 0.705, 0.3585, 0.082], ["Na", "1a", 0.725, 0.3771, 0.5894], ["Mo", "1a", 0.0089, 1.0139, 0.7227], ["Mo", "1a", 0.0715, 0.0484, 0.2226], ["Mo", "1a", 0.3383, 0.6676, 0.9411], ["Mo", "1a", 0.4262, 0.7346, 0.4535], ["O", "1a", 0.0015, 0.5327, 0.9578], ["O", "1a", 0.0516, 0.1085, 0.8353], ["O", "1a", 0.1559, 0.5929, 0.5263], ["O", "1a", 0.3021, 0.225, 0.6675], ["O", "1a", 0.3169, 0.6342, 0.3435], ["O", "1a", 0.4117, 0.202, 0.2104], ["O", "1a", 0.4311, 0.7103, 0.8283], ["O", "1a", 0.4519, 0.4808, 0.9964], ["O", "1a", 0.4876, 0.973, -0.0041], ["O", "1a", 0.5732, 0.0733, 0.4673], ["O", "1a", 0.6389, 0.6221, 0.4865], ["O", "1a", 0.7585, 0.0526, 0.6735], ["O", "1a", 0.9464, 0.6915, 0.7081], ["O", "1a", 0.9367, 0.7466, 0.1657], ["O", "1a", 0.9529, 0.2314, 0.1678], ["O", "1a", 0.9652, 0.994, 0.3335]], "relaxed_in": "r²SCAN", "starting_structure": "a calculated one from the Materials Project"}, "values": {"stable_charges": null, "transition_levels": null, "formation_energy_with_fermi_level_at_valence_band_top_eV": null, "formation_energy_with_fermi_level_in_mid_gap_eV": null}, "ground_state": {"method": "r²SCAN", "program": "our DFT code", "energy_above_hull_meV_per_atom": 6, "magnetic_order": "none"}, "notes_on_the_results": {"notes": ["The band edges are HSE06's, by our DFT code, 5.9 eV apart. Aligned by the mean electrostatic potential, HSE06's valence-band top lies 0.72 eV below r²SCAN's, and its conduction-band bottom 0.40 eV above r²SCAN's, whose gap is 4.77 eV with the supercell's settings. Unless it is said below, a deep level stays put while those edges move, so its depth changes by that edge's shift.", "The defect's levels aren't settled, since at a charge of +2, 0 and −6 a run didn't finish or didn't settle, and at a charge of −4 the whole cell rearranged. Started from the same rearrangement, the perfect supercell gains nothing that matters in PBEsol, so the rearrangement is the defect's own, and reaches too far for this cell.", "The study goes on without counting those runs of the defect, so none of the numbers below is settled. That leaves no calculated state at a charge of −6, though one there may be stable. It may lie far lower, so any formation energy below may be far too high, and any charge beyond those that were calculated is a guess. As the Fermi level rises through the gap, the defect's charge goes from +2 to +1, then 0, then −2. (+2/+1) lies 0.40 eV above the valence-band top and 5.48 eV below the conduction-band bottom. (+1/0) lies 3.08 eV above the valence-band top and 2.79 eV below the conduction-band bottom. (0/−2) lies 3.92 eV above the valence-band top and 1.95 eV below the conduction-band bottom. It takes more than one electron at once (negative U), and there the charge −1 lies 0.24 eV higher.", "At a charge of −2, one O atom nearby moves 1.5 Å, into the empty site, and then has 2 O at 1.48 Å, while one other O atom moves 1.4 Å away from the site. At a charge of 0, one O atom nearby moves 1.7 Å, into the empty site, and then has 2 O at 1.40 to 1.59 Å, while one other O atom moves 1.2 Å towards the site, and 4 atoms have between them formed 2 O–O bonds of 1.41 Å. At a charge of +1, with one unpaired electron and 99% of the atoms' spin on four O, one O atom nearby moves 2.1 Å, into the empty site, and then has 1 O at 1.28 Å, while one other O atom moves 1.8 Å, and 4 atoms have between them formed 2 O–O bonds of 1.28 Å. At a charge of +2, one O atom nearby moves 1.6 Å, into the empty site, and then has 1 O at 1.25 Å, while one other O atom moves 1.6 Å, and 4 atoms have between them formed 2 O–O bonds of 1.24 Å.", "Formation energy, not settled: 3.88 eV with the Fermi level in mid-gap (0.54 eV at the valence-band top and 0.11 eV at the conduction-band bottom), under the conditions of growth that favour the defect most, with a chemical potential, counted from the element at 0 K, of −7.44 eV for Mo, in equilibrium with O₂ gas at 1000 K and 1 bar, solid Na₂MoO₄ from the Materials Project and solid Na₄MoO₅. Under the conditions that favour it least, it costs 7.44 eV more. These energies put the crystal 6 meV per atom above its competing phases of other formulas, which is within the functional's error, so it is taken as level with them, which narrows the chemical potentials' range or fixes them.", "At a charge of 0 the defect can capture a hole from the valence-band top, which frees 3.08 eV. Its luminescence isn't settled, since its levels aren't, so these numbers are only for information. The atoms then move, by 6.6 amu^½ Å in mass-weighted distance, and give 1.81 eV to phonons, so the emission peaks at 1.27 eV. Of that relaxation, 0.31 eV is the correction for the cell's size, mostly for the ions' polarisation beyond it. The motion and its forces are only those within the cell. By the forces that set off that motion, the phonons' mean energy is 51 meV, and so the Huang–Rhys factor is 36. That makes the band 0.72 eV wide at half its height in the cold, and 0.82 eV at 300 K. The two states' parabolas cross 0.22 eV up, which is the classical barrier to capture without light. Any error in HSE06's gap passes into these energies.", "At a charge of +2, 0, −2, −4 and −6 at least one starting structure didn't settle, or rearranged the whole cell, and is left out. It didn't settle on every site, so a lower one may have been missed. At a charge of −4 or above, the vacancy's holes can bond the anions around it in many ways. So further starting structures brought those anions together, or moved one towards the empty site. The most promising new structures, if any, were also relaxed in r²SCAN, and count where it finds them clearly lower. A still lower one isn't ruled out.", "These further numbers aren't settled. Another state at a charge of −4 isn't counted, since the whole cell rearranged. If it is counted, then by r²SCAN's own states, at +2, +1, 0, −1, −2, −3 and −4, (−2/−4) lies 0.30 eV below the conduction-band bottom.", "The remaining notes are on the crystal's structure and ground state.", "The crystal's relaxation moved far from the starting structure."], "on_the_method": {"known_error": "This sort of defect wasn't checked systematically, but donors' levels deeper than 0.1 eV were 0.4 eV from measured ones on average, and anion vacancies' 0.6 eV; formation energies were 0.5 eV off for Schottky and Frenkel pairs, nearly all in halides, and a like calculation of neutral oxygen vacancies was 0.8 eV off."}}, "run_times": {"this_property": ["Our DFT code, r²SCAN single point (28 atoms, 24 k-points): 16 s on 16 vCPUs (Intel Xeon).", "Our DFT code, HSE06 single point with band energies (28 atoms, 12 k-points, bands at 3 k-points): 3.5 min on 16 vCPUs (Intel Xeon).", "Our DFT code, r²SCAN single point with band energies (28 atoms, 50 k-points, bands at 4 k-points): 12 s on 16 vCPUs (AMD EPYC).", "Our DFT code, r²SCAN DFPT Γ-point phonons, permittivity and Born charges with their ground state (28 atoms, 24 k-points, further k-points of its own for the field's response): 89 s on 16 vCPUs (AMD EPYC).", "pydefect, finite-size charge corrections, 48 runs: 2 to 4 s each on 4 vCPUs, summing to 1.8 min.", "Its runs, timed or not, include those on the perfect crystal, and any on an element, but not those behind its hull of competing phases."]}}